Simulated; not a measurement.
{"formula": "C15H18NOP", "space_group": "P2_1", "property": "effective masses", "method": {"name": "r²SCAN+rVV10 without spin–orbit coupling or phonons, as the bare bands' conductivity masses, averaged over each edge's carriers at 300 K", "program": "The DFT code and BoltzTraP2 26.3.1"}, "notes": ["A carrier's mass is the harmonic mean over directions.", "The distance to the next band is the least at one k-point, among the states within 0.1 eV of the edge.", "A density-of-states mass gives the effective density of states at 300 K, and can lie under the conductivity mass where a band isn't parabolic.", "Values are capped at 50 mₑ. A heavier mass is only rough, and the interpolation's noise can make it far too light.", "Coordinates of k are in the reciprocal axes of the conventional cell.", "The remaining notes are on the crystal's structure and ground state.", "In a crystal of molecules, the gap in r²SCAN+rVV10 was typically 35 to 45% narrower than by G₀W₀ in our tests."], "structure": {"cell": {"a": 7.883, "b": 7.528, "c": 11.74, "beta": 106.86}, "sites": [["C", "2a", 0.0335, 0, 0.3084], ["C", "2a", 0.1073, 0.5695, 0.6383], ["C", "2a", 0.1053, 0.5196, 0.5237], ["C", "2a", 0.1527, 0.3621, 0.8793], ["C", "2a", 0.1919, 0.1257, 0.3404], ["C", "2a", 0.2109, 0.3601, 0.0059], ["C", "2a", 0.2212, 0.5944, 0.4673], ["C", "2a", 0.2319, 0.6944, 0.6982], ["C", "2a", 0.2272, 0.2384, 0.8175], ["C", "2a", 0.3416, 0.7231, 0.5272], ["C", "2a", 0.3357, 0.234, 0.0641], ["C", "2a", 0.3479, 0.77, 0.6433], ["C", "2a", 0.3531, 0.1171, 0.879], ["C", "2a", 0.408, 0.1118, 0.0027], ["C", "2a", 0.467, 0.7601, 0.3671], ["H", "2a", 0.0223, 0.0651, 0.131], ["H", "2a", 0.0106, 0.4203, 0.4764], ["H", "2a", 0.0521, 0.0021, 0.9558], ["H", "2a", 0.0766, 0.8698, 0.3482], ["H", "2a", 0.1483, 0.6767, 0.0381], ["H", "2a", 0.1524, 0.2566, 0.301], ["H", "2a", 0.1856, 0.2376, 0.7211], ["H", "2a", 0.217, 0.5523, 0.3783], ["H", "2a", 0.2381, 0.7329, 0.7885], ["H", "2a", 0.2409, 0.1421, 0.4365], ["H", "2a", 0.3, 0.0758, 0.3087], ["H", "2a", 0.3392, 0.7723, 0.299], ["H", "2a", 0.3771, 0.2324, 0.1606], ["H", "2a", 0.4087, 0.0239, 0.8292], ["H", "2a", 0.4461, 0.8667, 0.6886], ["H", "2a", 0.4371, 0.3494, 0.6533], ["H", "2a", 0.5047, 0.0152, 0.0501], ["H", "2a", 0.4872, 0.1227, 0.6307], ["P", "2a", 0.134, 0.5157, 0.0989], ["O", "2a", 0.4561, 0.8121, 0.4811], ["N", "2a", 0.0273, 0.4807, 0.82]], "relaxed_in": "r²SCAN+rVV10", "starting_structure": "a measured one from the Crystallography Open Database"}, "values": {"electron_mass_mₑ": 7.3, "electron_masses_by_direction_mₑ": {"at 2° from a": 5.0, "along b": 5.3, "at 2° from the normal to the ab plane": 45}, "electron_density_of_states_mass_mₑ": 6.0, "effective_density_of_conduction_states_at_300_K_per_cm3": 3.7e+20, "conduction_bottom_at": "Γ", "distance_to_the_next_conduction_band_eV": 0.07, "hole_mass_mₑ": 5.8, "hole_masses_by_direction_mₑ": {"along b": 3.0, "at 2° from a": 5.8, "at 2° from the normal to the ab plane": "over 50"}, "hole_density_of_states_mass_mₑ": 4.9, "effective_density_of_valence_states_at_300_K_per_cm3": 2.8e+20, "valence_top_at": "zone-boundary point k = (0.5, 0, −0.5)", "distance_to_the_next_valence_band_eV": 0.08}, "ground_state": {"method": "r²SCAN+rVV10", "program": "dft", "energy_above_hull_meV_per_atom": 197, "magnetic_order": "none"}, "notes_on_the_results": {"notes": ["Holes, whose edge lies at the zone-boundary point k = (0.5, 0, −0.5): 2.98 mₑ along b, 5.82 at 2° from a and 97 at 2° from the normal to the ab plane, with a harmonic mean of 5.80. Their density-of-states mass, with all bands and valleys, is 4.94 mₑ. At the edge's own wavevector, the next band lies 0.25 eV lower. Among the states within 0.1 eV of the edge, that vertical distance falls to about 0.08 eV."], "on_the_method": {"known_error": "We have no test on crystals of molecules or on bands as narrow as its electrons' and holes', whose masses depend strongly on the functional, and whose real carriers often hop as small polarons."}}, "run_times": {"this_property": ["r²SCAN+rVV10 single point with band energies, 5 runs (72 atoms, 18 k-points): from 20 s (bands at 32 k-points) to 2.0 min (bands at 320 k-points) on 16 vCPUs (AMD EPYC), summing to 5.8 min.", "BoltzTraP2, band interpolation and Boltzmann transport (72 atoms, 7 bands, 351 irreducible k-points): 4 s on 4 vCPUs (AMD EPYC).", "Together these used 92 vCPU-minutes."]}}